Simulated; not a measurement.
{"material": "amorphous SiO₂/largely crystalline HfO₂ with an oxide layer of 75% Ti and 25% Be", "family": "dipole layers between amorphous silica and largely crystalline hafnia", "design": {"dopant": "Ti", "codopant": "Be", "share": 25}, "added_cations_1e14_per_cm2": {"Be": 1.81, "Ti": 5.44}, "method": "Learned potentials made this structure. NEP89 quenched the two films, and PET-MAD relaxed them, and then, with every mass set to 25 u, melted the middle of the stack at 5000 K, held it at 3200 K for 4.5 ps, cooled it to 1400 K in 9 ps and then to 100 K, and relaxed it. r²SCAN at 500 eV (PAW, Γ point, dipole correction) then relaxed it for up to 12 steps, towards 0.12 eV/Å. Atoms tagged 0 stayed where the potentials put them, and those tagged 2 moved as one body. The undoped stacks' and crystalline oxides' values were calculated beforehand in the DFT code, with the same PAW files. A threshold shift is the vacuum step of a blank, which is the same stack with a layer of HfO₂, less this stack's.", "check_against_measurements": "This method missed its check: for six elements, differences between mean shifts were 0.32 V off, where 0.25 was allowed and predicting no change gives 0.44. That supports a large change's direction, and not its size. The other quantities are unchecked. No measured shift was compared for Be. Measured with Ti alone, in other stacks: about +0.25 V for 1 nm of its oxide (Maeng et al., Applied Physics Letters 96, 082905, 2010).", "limits": "There is no silicon channel, gate metal or fixed charge, and the layer was put at the interface by hand. The potentials have no explicit long-range electrostatics. PET-MAD's energies favour large dipoles more than r²SCAN's do, so it probably exaggerates differences between layers. The slab's free faces can set its gap. The melt's height is fixed by an assumed volume for each oxide, which the added thickness mostly repeats.", "note": "This is one small glass. Its step scatters from glass to glass by 0.6 to 1.2 V, depending on the layer, so only the mean of many is a prediction. A state's shares are as the DFT code divides it among the atoms, and another division would give other shares.", "zero_of_the_shifts": "The blank only adds HfO₂ to HfO₂, which should shift nothing, yet its vacuum step lies 0.26 ± 0.05 V from that of the stack with no layer, for an unknown cause. So the zero of these shifts is unsure by about that much, and those from the blank were mostly more negative than the measured ones. This layer's mean shift is negative from the blank and positive from the stack with no layer, so the calculation doesn't show which way it moves a threshold.", "threshold_shift_of_all_cells_V": {"mean": -0.066, "standard_error": 0.066, "cells": 126, "mean_from_the_stack_with_no_layer": 0.199}, "r2SCAN": {"vacuum_step_hafnia_less_silica_eV": -2.258, "slab_gap_eV": 3.08, "highest_filled_state_shares": {"O": 0.95, "Si": 0.03, "Hf": 0.0, "Be": 0.02, "Ti": 0.01}, "lowest_empty_state_shares": {"O": 0.19, "Si": 0.0, "Hf": 0.04, "Be": 0.0, "Ti": 0.77}, "threshold_shift_V": 0.688, "largest_force_left_eV_per_angstrom": 0.985, "dopants": {"Be": {"effective_coordination_number": 2.7, "oxygen_bond_angstrom": 1.542, "share_of_its_oxygens_on_Si": 0.5, "share_of_its_oxygens_on_Hf": 0.17}, "Ti": {"effective_coordination_number": 4.49, "oxygen_bond_angstrom": 1.889, "share_of_its_oxygens_on_Si": 0.31, "share_of_its_oxygens_on_Hf": 0.62}}, "Si_O_Si_bridges": 40, "oxygens_on_one_Si": 16, "O_O_bonds": 0}, "structure_from_the_learned_potentials": {"cell_angstrom": [10.5, 10.5, 28.0], "elements": "O Si Si O O Si Si O O Si O O O O O O Si Si O O O O O Si O O O O O Si O O Si Si Si O O O O O Si O Si O O Si O Si O O O O O O Si Si Si O Si O Si O O O O O Si Si Si O O O O O O O Hf O O Hf Hf O Hf O Hf O O Hf O O O Hf O O Hf O Hf O O Hf O O O O Hf O O O Hf Hf O O O Hf O Hf O Hf O O O Hf O Hf O Hf O O O Hf O O Hf O O Hf O Hf O O O Hf O O Be O O O O O O Be O Ti O O O Ti O Ti Ti O O Ti O Ti", "tags": "0111011010010010000011001111000001011000110100110100011000110100110110001221211212112121121222211112112222122112222121112112211212111221221121221111111111111111111111", "positions_angstrom": [[3.617, 1.126, 7.157], [1.5, 1.139, 10.496], [7.582, 0.649, 11.76], [8.242, 0.85, 10.249], [2.63, 7.328, 5.33], [6.99, 6.108, 11.542], [5.953, 3.209, 11.508], [6.095, 4.151, 5.567], [7.096, 6.784, 12.987], [1.507, 3.139, 5.953], [9.418, 0.23, 5.784], [2.0, 8.164, 9.836], [2.141, 4.634, 5.714], [0.182, 6.115, 5.776], [6.13, 2.917, 9.921], [10.441, 2.784, 5.621], [6.279, 2.517, 5.757], [1.749, 6.162, 6.106], [7.219, 9.412, 6.636], [8.988, 1.961, 7.707], [3.463, 2.857, 15.413], [6.748, 0.839, 17.436], [2.459, 2.173, 5.056], [8.832, 9.543, 6.737], [8.259, 6.256, 10.567], [4.329, 8.96, 10.431], [10.328, 4.369, 10.106], [3.263, 8.478, 12.54], [9.32, 8.074, 6.34], [2.61, 7.685, 8.426], [4.846, 8.746, 6.097], [6.202, 2.205, 7.356], [6.778, 5.261, 6.558], [9.854, 3.236, 15.613], [9.443, 6.507, 6.712], [0.247, 1.095, 9.52], [8.771, 0.476, 12.905], [1.699, 2.822, 7.548], [9.465, 6.393, 8.343], [7.808, 2.2, 5.306], [1.166, 5.004, 10.931], [5.686, 6.672, 10.756], [3.26, 8.761, 5.873], [1.824, 4.394, 12.39], [5.09, 1.649, 5.041], [9.194, 1.832, 6.082], [2.781, 1.672, 9.656], [2.78, 8.904, 11.058], [9.324, 9.931, 8.235], [0.383, 6.474, 10.9], [3.969, 6.852, 8.739], [2.619, 8.9, 7.351], [6.53, 4.688, 8.057], [1.939, 10.263, 11.195], [5.041, 3.418, 15.439], [3.077, 2.262, 8.184], [6.088, 8.315, 7.003], [6.265, 6.781, 6.513], [9.676, 5.902, 9.897], [1.084, 2.084, 11.741], [3.602, 1.123, 5.526], [6.854, 4.522, 11.904], [8.343, 5.433, 6.213], [1.749, 6.509, 7.714], [6.528, 9.92, 11.878], [2.594, 4.875, 10.218], [5.746, 3.326, 8.434], [9.256, 0.889, 8.962], [5.022, 7.66, 9.69], [5.972, 8.356, 8.636], [3.092, 10.142, 5.023], [4.138, 3.494, 8.284], [8.327, 3.824, 15.482], [0.127, 8.008, 20.953], [0.176, 9.759, 22.908], [1.299, 9.754, 19.354], [1.542, 9.757, 21.433], [3.974, 0.963, 17.209], [1.215, 8.383, 17.33], [6.79, 2.75, 21.452], [10.44, 8.035, 18.855], [5.379, 1.005, 20.963], [7.44, 2.741, 17.226], [1.107, 1.039, 14.228], [9.382, 4.501, 22.544], [2.77, 9.961, 15.629], [8.234, 9.755, 22.973], [10.015, 4.272, 18.812], [5.578, 3.791, 17.014], [7.902, 4.5, 21.165], [3.1, 4.565, 17.54], [6.79, 6.251, 21.451], [2.977, 9.755, 22.968], [8.236, 6.254, 22.973], [1.541, 2.756, 21.431], [4.12, 0.56, 13.183], [5.075, 8.045, 18.891], [1.398, 0.91, 17.395], [0.24, 9.219, 14.752], [6.794, 9.752, 21.447], [6.493, 9.776, 19.368], [9.29, 9.859, 18.709], [5.42, 2.75, 22.924], [5.375, 4.5, 20.965], [1.54, 6.257, 21.433], [2.656, 8.007, 21.149], [9.34, 6.264, 19.074], [7.905, 8.002, 21.16], [9.38, 8.003, 22.543], [4.862, 4.44, 18.878], [8.172, 4.511, 17.967], [5.376, 7.996, 20.965], [8.235, 2.75, 22.977], [9.383, 1.004, 22.542], [5.421, 6.249, 22.924], [4.503, 0.52, 15.134], [0.125, 4.506, 20.952], [5.243, 0.962, 18.885], [9.405, 1.667, 15.877], [3.707, 8.105, 17.301], [0.178, 2.756, 22.909], [2.598, 2.603, 17.475], [6.423, 2.775, 19.214], [4.124, 4.504, 22.546], [5.42, 9.753, 22.914], [2.467, 6.506, 17.531], [6.566, 8.049, 17.572], [2.659, 1.005, 21.147], [5.914, 2.04, 15.299], [4.124, 8.003, 22.546], [3.931, 9.803, 19.044], [1.148, 2.819, 19.223], [0.06, 0.976, 18.881], [2.655, 4.509, 21.149], [0.176, 6.254, 22.91], [7.758, 9.58, 17.439], [0.13, 1.01, 20.951], [4.125, 1.003, 22.544], [7.02, 6.104, 16.267], [9.094, 2.36, 18.596], [7.907, 1.003, 21.157], [7.419, 5.51, 14.508], [2.978, 2.756, 22.96], [2.978, 6.258, 22.965], [3.221, 4.242, 11.462], [8.251, 9.866, 15.517], [4.421, 3.457, 11.887], [6.507, 6.166, 19.279], [1.23, 6.317, 15.933], [4.036, 6.292, 19.046], [9.275, 6.479, 14.704], [1.528, 10.134, 14.767], [9.142, 7.784, 17.153], [4.938, 9.495, 12.788], [0.242, 3.777, 16.894], [1.316, 6.381, 19.171], [3.856, 2.645, 19.071], [9.47, 0.198, 14.56], [5.566, 4.579, 14.5], [10.384, 7.469, 15.605], [2.624, 9.739, 17.593], [6.74, 1.977, 12.195], [0.113, 3.468, 14.214], [7.76, 6.377, 17.885], [5.43, 9.397, 14.524], [1.479, 2.645, 13.381]]}, "structure_after_r2SCAN": {"cell_angstrom": [10.5, 10.5, 28.0], "elements": "O Si Si O O Si Si O O Si O O O O O O Si Si O O O O O Si O O O O O Si O O Si Si Si O O O O O Si O Si O O Si O Si O O O O O O Si Si Si O Si O Si O O O O O Si Si Si O O O O O O O Hf O O Hf Hf O Hf O Hf O O Hf O O O Hf O O Hf O Hf O O Hf O O O O Hf O O O Hf Hf O O O Hf O Hf O Hf O O O Hf O Hf O Hf O O O Hf O O Hf O O Hf O Hf O O O Hf O O Be O O O O O O Be O Ti O O O Ti O Ti Ti O O Ti O Ti", "tags": "0111011010010010000011001111000001011000110100110100011000110100110110001221211212112121121222211112112222122112222121112112211212111221221121221111111111111111111111", "positions_angstrom": [[3.617, 1.126, 7.157], [1.547, 1.121, 10.554], [7.503, 0.669, 11.623], [8.059, 0.855, 10.094], [2.63, 7.328, 5.33], [6.886, 6.147, 11.442], [5.92, 3.237, 11.504], [6.095, 4.151, 5.567], [6.476, 7.02, 12.767], [1.507, 3.139, 5.953], [9.418, 0.23, 5.784], [2.072, 8.193, 9.856], [2.141, 4.634, 5.714], [0.182, 6.115, 5.776], [6.185, 3.019, 9.93], [10.441, 2.784, 5.621], [6.279, 2.517, 5.757], [1.749, 6.162, 6.106], [7.219, 9.412, 6.636], [8.988, 1.961, 7.707], [2.829, 3.045, 14.706], [5.949, 0.734, 16.893], [2.459, 2.173, 5.056], [8.832, 9.543, 6.737], [8.285, 6.317, 10.689], [4.434, 8.827, 10.555], [10.225, 4.399, 10.148], [3.302, 8.374, 12.593], [9.32, 8.074, 6.34], [2.61, 7.685, 8.426], [4.846, 8.746, 6.097], [6.202, 2.205, 7.356], [6.778, 5.261, 6.558], [9.298, 3.265, 15.3], [9.443, 6.507, 6.712], [0.16, 1.072, 9.736], [8.816, 0.552, 12.593], [1.699, 2.822, 7.548], [9.465, 6.393, 8.343], [7.808, 2.2, 5.306], [1.094, 5.015, 10.91], [5.677, 6.33, 10.395], [3.26, 8.761, 5.873], [1.67, 4.511, 12.415], [5.09, 1.649, 5.041], [9.194, 1.832, 6.082], [2.769, 1.574, 9.6], [2.848, 8.87, 11.115], [9.324, 9.931, 8.235], [0.405, 6.52, 10.805], [3.969, 6.852, 8.739], [2.619, 8.9, 7.351], [6.53, 4.688, 8.057], [2.014, 10.243, 11.269], [4.369, 3.621, 15.01], [3.077, 2.262, 8.184], [6.088, 8.315, 7.003], [6.265, 6.781, 6.513], [9.643, 5.942, 9.898], [1.427, 2.162, 11.77], [3.602, 1.123, 5.526], [6.812, 4.58, 12.032], [8.343, 5.433, 6.213], [1.749, 6.509, 7.714], [6.557, 9.882, 11.903], [2.495, 4.75, 10.204], [5.746, 3.326, 8.434], [9.243, 0.889, 8.96], [5.041, 7.6, 9.651], [5.972, 8.356, 8.636], [3.092, 10.142, 5.023], [4.138, 3.494, 8.284], [7.768, 3.834, 15.149], [-0.858, 7.954, 20.571], [-0.809, 9.706, 22.525], [0.276, 9.671, 19.02], [0.557, 9.704, 21.05], [3.322, 1.32, 16.785], [0.413, 8.338, 16.962], [5.806, 2.697, 21.069], [9.523, 8.023, 18.446], [4.394, 0.952, 20.58], [6.639, 2.783, 16.842], [0.803, 1.077, 14.074], [8.398, 4.448, 22.161], [2.487, 9.965, 15.309], [7.25, 9.701, 22.591], [9.176, 4.346, 18.467], [4.799, 3.933, 16.63], [6.917, 4.447, 20.782], [2.327, 4.506, 17.073], [5.806, 6.198, 21.069], [1.992, 9.702, 22.585], [7.252, 6.201, 22.591], [0.557, 2.703, 21.048], [4.244, 0.306, 13.1], [4.22, 7.998, 18.481], [0.675, 0.799, 17.072], [0.102, 9.185, 14.262], [5.809, 9.699, 21.064], [5.475, 9.754, 19.026], [8.362, 9.85, 18.091], [4.436, 2.697, 22.541], [4.39, 4.447, 20.582], [0.556, 6.204, 21.05], [1.672, 7.954, 20.766], [8.346, 6.316, 18.851], [6.92, 7.949, 20.777], [8.396, 7.95, 22.16], [3.992, 4.474, 18.492], [7.356, 4.519, 17.619], [4.392, 7.943, 20.582], [7.25, 2.697, 22.594], [8.398, 0.951, 22.16], [4.436, 6.196, 22.541], [4.312, 0.508, 15.058], [-0.86, 4.452, 20.569], [4.432, 0.952, 18.496], [8.971, 1.669, 15.494], [2.904, 7.936, 16.893], [-0.807, 2.703, 22.526], [1.725, 2.596, 17.303], [5.573, 2.706, 18.779], [3.139, 4.451, 22.163], [4.435, 9.7, 22.532], [1.6, 6.403, 17.134], [5.809, 8.025, 17.278], [1.674, 0.952, 20.764], [5.36, 2.298, 14.958], [3.139, 7.95, 22.163], [3.012, 9.814, 18.474], [0.278, 2.736, 18.887], [-0.847, 0.89, 18.447], [1.67, 4.456, 20.767], [-0.808, 6.201, 22.527], [7.002, 9.455, 16.596], [-0.855, 0.957, 20.569], [3.14, 0.95, 22.161], [6.376, 6.133, 15.871], [8.264, 2.348, 18.148], [6.923, 0.95, 20.774], [6.873, 5.52, 14.163], [1.993, 2.702, 22.577], [1.993, 6.204, 22.582], [3.126, 4.143, 11.443], [8.273, 9.663, 15.071], [4.372, 3.406, 11.818], [5.53, 6.103, 18.885], [0.525, 6.37, 15.421], [3.059, 6.259, 18.736], [8.666, 6.571, 14.22], [1.339, 10.124, 14.297], [8.393, 7.64, 16.737], [5.074, 9.256, 12.842], [-0.427, 3.839, 16.651], [0.29, 6.19, 18.686], [2.98, 2.685, 18.837], [9.454, 0.277, 14.227], [4.926, 4.808, 14.141], [9.745, 7.589, 15.136], [1.822, 9.637, 17.061], [6.686, 1.974, 12.159], [-0.218, 3.535, 14.049], [6.916, 6.391, 17.555], [5.443, 9.388, 14.748], [1.346, 2.873, 13.42]]}, "run_times": ["melt and quench of 2 cells with the learned potential PET-MAD, 64 runs (166 atoms): 2,324 to 5,666 s each on 4 vCPUs (AMD EPYC, Intel Xeon).", "r²SCAN relaxation, 128 runs (166 atoms): 115 to 806 s each on 16 vCPUs (AMD EPYC, Intel Xeon).", "HSE06 single point, 4 runs (166 atoms): 637 to 804 s each on 16 vCPUs (AMD EPYC, Intel Xeon)."]}